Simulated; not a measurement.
{"formula": "CaV2O6", "space_group": "C2/m", "property": "the gap's shift by zero-point motion and by warming, and its slope", "method": {"name": "the gap with temperature, starting from the crystal as relaxed in r²SCAN", "program": "VASP 6.6.1; our DFT code; the learned potential PET-OMAD; the learned potential PET-MAD", "settings": {"functional": "r2SCAN"}, "run_in": "r²SCAN", "in_general": "Second-order perturbation theory (Allen, Heine and Cardona, non-adiabatic) shifts the ground state's band edges by PBEsol's or r²SCAN's harmonic phonons, corrected for long polar waves. Thermal expansion comes from a learned potential, which relaxes the crystal itself, and its effect from the ground state's method. Anharmonicity, spin–orbit coupling and excitons are omitted. PBE's zero-point shifts mostly lie within 25% of measured ones (Miglio and others, 2020), and slopes are usually too gentle. A run that names no functional takes r²SCAN where the tool allows that for the crystal, and otherwise PBEsol. In our tests on 15 crystals, r²SCAN's zero-point shifts were 40% over measured ones at the median. PBEsol's shifts are ABINIT's or Quantum ESPRESSO 7.5's, with our own pseudopotentials. r²SCAN's are VASP's, from displaced supercells. Our scripts join the sums and work out α, the expansion, supercells' force constants and, outside ABINIT, the longest waves."}, "caution": "Some of these results are doubtful; see the notes after them.", "values": {"zero-point_shift_of_the_gap_with_r²SCAN's_phonons_in_meV": null, "shift_of_the_gap_at_300_K_from_the_static_crystal's_with_r²SCAN's_phonons_in_meV": null, "change_of_the_gap_with_temperature_near_300_K_with_r²SCAN's_phonons_in_meV/K": null, "change_of_the_gap_with_temperature_near_300_K_at_a_fixed_lattice_with_r²SCAN's_phonons_in_meV/K": null, "zero-point_shift_of_the_gap_at_a_fixed_lattice_with_r²SCAN's_phonons_in_meV": null, "shift_of_the_gap_at_300_K_at_a_fixed_lattice_with_r²SCAN's_phonons_in_meV": null, "band_gap_at_300_K_with_r²SCAN's_phonons_in_eV": null, "Fröhlich_coupling_α_of_the_more_strongly_coupled_carrier_with_r²SCAN's_phonons": null}, "structure": {"cell": {"a": 10.114, "b": 3.636, "c": 7.131, "beta": 103.5}, "sites": [["Ca", "2a", 0, 0, 0], ["V", "4i", 0.2362, 0, 0.6712], ["O", "4i", 0.0902, 0, 0.7284], ["O", "4i", 0.246, 0, 0.3964], ["O", "4i", 0.3601, 0, 0.874]], "relaxed_in": "r²SCAN", "starting_structure": "a calculated one from the Materials Project"}, "notes_on_the_results": {"notes": ["The gap with temperature, by the non-adiabatic theory of Allen, Heine and Cardona in VASP, with r²SCAN's electrons and harmonic phonons in the ground state's own cell: not settled. In r²SCAN a phonon branch is imaginary or nearly so between the wave vectors that were calculated. Either the crystal is close to a distortion or the interpolation fails, and harmonic averages can't be trusted. What was calculated follows, but may be far off, and counts as no value. Relaxed again in this calculation, the atoms move by up to 0.02 Å. Between the ground state's band edges this calculation has a gap of 3.14 eV.", "At a fixed lattice, zero-point motion moves the valence edge (at the zone-boundary point k = (1, 0, 0)) by +358 meV and the conduction edge (at the zone-boundary point k = (0.5, 0.5, 0)) by −417, and so the gap by −774. At 300 K these are +483, −493 and −977 meV.", "For comparison, the long-range field of polar phonons alone would bind a hole by 357 meV (α = 5.1, with ⟨√m⟩² = 4.3 electron masses), and an electron by 542 meV (α = 7.9, with ⟨√m⟩² = 10 electron masses). That is Fröhlich's αħω, with ε∞ = 3.7, ε₀ = 10.8 and a mean polar phonon of 70 meV. The Born charges and ε∞ are by perturbation theory in our DFT code, with r²SCAN.", "The phonons' mean energy is 50 meV. The atoms' root mean square displacements along one axis at 0 and 300 K are, in pm: O 6.6 and 13.8; Ca 5.3 and 12.8; V 4.0 and 10.5.", "The crystal distorts, or has imaginary modes at rest or under a slight strain, in the learned potential PET-OMAD, which relaxes the structure in place of DFT. The thermal expansion is left out, since in the learned potential PET-MAD, which relaxes the structure in place of DFT, the crystal's phonons, averaged over its pulls and pushes, have an imaginary mode of 53i cm⁻¹. It may be unstable, or turn so under a slight strain, but a potential can also invent such a mode.", "Without the expansion there are no totals. At a fixed lattice, the gap changes by −1.092 meV/K near 300 K. None of these shifts is settled.", "The phonons were calculated in one supercell, of 72 atoms and with one wave vector for its electrons, and interpolated to a mesh of 20×20×10, with a correction for longer polar waves. Halving that mesh moves the shifts at 0 and 300 K by 1 and 9 meV, and the slope by 0.02 meV/K. Another valley lies close to the conduction edge, and may shift differently. An electron couples so strongly that it may well trap itself, which this theory leaves out. The sum's broadening, of 20 meV, makes the polar phonons' part of the slope a tenth or two too steep. Some phonons come out imaginary or next to zero from the interpolation, and the imaginary ones are left out.", "A second run, in a wider supercell, could outlast the 20 hours that a run is given here."]}, "run_times": {"this_calculation": ["Our DFT code, r²SCAN single point (9 atoms, 100 k-points): 9 s on 4 vCPUs (Intel Xeon).", "Our DFT code, r²SCAN DFPT permittivity and Born charges with their ground state (9 atoms, 100 k-points, 100-point k-mesh for the density and further k-points of its own for the field's response): 8 s on 16 vCPUs (AMD EPYC).", "The learned potential PET-OMAD, relaxation, and quasi-harmonic phonons in supercells (9-atom unit cell): 83 s on 4 vCPUs (AMD EPYC).", "The learned potential PET-MAD, relaxation, and quasi-harmonic phonons in supercells (9-atom unit cell): 2.0 min on 4 vCPUs (AMD EPYC).", "Our DFT code, r²SCAN single point with band energies, 6 runs (9 atoms, 100 k-points): from 8 s (bands at 17 k-points) to 13 s (bands at 15 k-points) on 4 vCPUs (Intel Xeon), summing to 61 s."]}}